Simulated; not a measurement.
{"formula": "Tl3CrS3", "space_group": "P2_1/m", "property": "orbital make-up of the electronic states", "method": {"name": "r²SCAN+rVV10, with Löwdin's projections of the states", "program": "our DFT code", "known_error": "In our tests on 61 crystals, our DFT code and VASP agreed within 0.05 eV on a centre and 1 point on a share nine times in ten, but another choice of orbitals often changes a share by 10 to 60% of itself, and typically moves a centre by 0.1 eV, or by 0.3 for an early metal's d and 0.7 for a metal's p."}, "notes": ["Our DFT code projects the states on free atoms' orbitals, made orthogonal by Löwdin's method, and our own script averages over energy, so counts and shares are approximate.", "A shell's centre is the mean energy of the middle 80% of its filled states, over all its element's atoms, and its marks are the means around their 10% and 90% points. Its count includes its share of the bonds, so a formally empty shell has one too.", "Energies are from the valence-band top, and states are counted down to −17 eV. A shell may have gaps between its marks, so its centre is a mean and needn't be a level. Weight in a distant band can pull a mark far out, and the centre too.", "The shares of the highest filled and the lowest empty state are means over any states that are degenerate with them. Those within 0.3 eV can differ, since a flatter band nearby can outweigh that state.", "The rest of the states lies in shells that aren't named, such as most elements' outer s, or in no orbital, as between the atoms. Most metals' empty p shells aren't projected on, so their neighbours' counts and shares take in part of that weight.", "These states are calculated without spin–orbit coupling, which would split Tl 6p.", "The remaining notes are on the crystal's structure and ground state.", "Without a U, the gap in r²SCAN+rVV10 of a compound with moments on an open d shell can be several times too narrow.", "r²SCAN+rVV10 can choose the wrong magnetic order, or give one to a crystal that really has none."], "caution": "The crystal's structure or ground state is in some doubt; see the notes after the results.", "structure": {"cell": {"a": 8.212, "b": 3.708, "c": 11.001, "beta": 91.56}, "sites": [["Tl", "2e", 0.1116, 0.25, 0.3526], ["Tl", "2e", 0.1429, 0.25, 0.8696], ["Tl", "2e", 0.6587, 0.25, 0.8798], ["Cr", "2e", 0.6092, 0.25, 0.3882], ["S", "2e", 0.1902, 0.25, 0.6057], ["S", "2e", 0.5849, 0.25, 0.6051], ["S", "2e", 0.5973, 0.25, 0.1643]], "relaxed_in": "r²SCAN+rVV10", "starting_structure": "a calculated one from the Alexandria database"}, "values": {"filled_shells": {"Tl 6s": {"electrons_per_atom": 1.7, "centre_eV": -4.98, "lower_mark_eV": -7.3, "upper_mark_eV": -1.5}, "Tl 6p": {"electrons_per_atom": 1.1, "centre_eV": null, "lower_mark_eV": null, "upper_mark_eV": -1.2}, "Cr 3d": {"electrons_per_atom": 4.7, "centre_eV": -2.37, "lower_mark_eV": -5.2, "upper_mark_eV": -0.9}, "S 3p": {"electrons_per_atom": 4.7, "centre_eV": -2.9, "lower_mark_eV": -5.7, "upper_mark_eV": -1.0}}, "shares_within_0.3_eV_of_the_valence_band_top_percent": {"S 3p": 67, "Tl 6s": 16, "Cr 3d": 9, "Tl 6p": 7, "the rest": 2}, "shares_within_0.3_eV_of_the_conduction_band_bottom_percent": {"Tl 6p": 68, "Cr 3d": 9, "S 3p": 7, "Tl 6s": 5, "the rest": 12}, "shares_of_the_highest_filled_state_percent": {"S 3p": 67, "Tl 6s": 20, "Cr 3d": 6, "Tl 6p": 4, "the rest": 2}, "shares_of_the_lowest_empty_state_percent": {"Tl 6p": 75, "Tl 6s": 7, "S 3p": 5, "Cr 3d": 1, "the rest": 12}}, "ground_state": {"method": "r²SCAN+rVV10", "program": "our DFT code", "energy_above_hull_meV_per_atom": 10, "magnetic_order": "antiferromagnetic", "kind_of_order_is_decided_in_this_method": false}, "notes_on_the_results": {"notes": ["Part of Tl 6p lies far down, among the s bands, which pull its lower mark down to −13.0 eV, and can pull its centre too, which comes out at −4.82 eV, so neither is given as a value.", "The remaining notes are on the crystal's structure and ground state.", "The magnetic order is undecided, since the lowest states are too close to rank with confidence.", "The gap depends on the order: in r²SCAN+rVV10 and on the same k-points, another state, with a net moment of 3.0 μB per formula unit, has a gap that is 0.06 eV narrower."]}, "run_times": {"this_property": ["Our DFT code, r²SCAN+rVV10 single point with density of states (28 atoms, 72 k-points, 300-point k-mesh for the density of states, spin-polarised): 3.5 min on 16 vCPUs (AMD EPYC)."]}}